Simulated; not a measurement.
{"formula": "CeAu2Ge2", "space_group": "C2/m", "property": "a calculation that gave no result", "of": {"calculation": "harmonic phonons", "settings": {"functional": "r2SCAN", "listed": true}}, "method": {"name": "harmonic phonons, for the crystal as relaxed in r²SCAN", "program": "dft"}, "notes": ["The remaining notes are on the crystal's structure and ground state.", "r²SCAN leaves the 4f electron of trivalent Ce at the Fermi level, which can make an insulator a metal. A partly filled 4f shell has several states in r²SCAN, and a calculation can end in one that is up to 0.1 eV per atom above the lowest.", "r²SCAN can give a metal moments that are too large, or that the real one lacks, and can choose the wrong order."], "caution": "The crystal's structure or ground state is in some doubt; see the notes after the results.", "structure": {"cell": {"a": 11.29, "b": 4.457, "c": 4.473, "beta": 113.3}, "sites": [["Ce", "2a", 0, 0, 0], ["Au", "4i", 0.2458, 0, 0.7721], ["Ge", "4i", 0.3823, 0, 0.4115]], "relaxed_in": "r²SCAN", "starting_structure": "a calculated one from the Materials Project"}, "ground_state": {"method": "r²SCAN", "program": "dft", "energy_above_hull_meV_per_atom": 0, "magnetic_order": "antiferromagnetic", "kind_of_order_is_decided_in_this_method": false}, "notes_on_the_results": {"notes": ["No spectrum is given, since one of its calculations didn't finish.", "The remaining notes are on the crystal's structure and ground state.", "The crystal's relaxation began in space group I4/mmm with 5 atoms in the primitive cell, and didn't keep that symmetry.", "The magnetic order is undecided, since the lowest states are too close to rank with confidence."]}, "run_times": {"this_calculation": ["r²SCAN single point, with its SCF unconverged, 95 runs (spin-polarised): from 18 min (20 atoms, 160 k-points) to 2.9 h (40 atoms, 80 k-points) on 16 vCPUs, summing to 109 h.", "r²SCAN single point, 2 runs (20 atoms, 160 k-points, spin-polarised): 75 min to 1.9 h each on 32 vCPUs (Intel Xeon).", "r²SCAN single point, unfinished (40 atoms, 80 k-points, spin-polarised): 5.0 h on 16 vCPUs (Intel Xeon).", "Together these used 1933 vCPU-hours."]}}